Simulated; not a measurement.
{"formula": "ScPdZn", "space_group": "I4mm", "property": "electric field gradients and quadrupole couplings", "method": {"name": "r²SCAN", "program": "our DFT code", "known_error": "In our tests on 74 crystals, 83 quadrupole couplings of various elements lay typically 10% from the measured ones, and within 25% four times in five, though small ones can be far off."}, "notes": ["The gradients are for atoms at rest. Vzz is the tensor's principal value of largest size. A coupling is the size of eQVzz/h, for the isotope's tabulated quadrupole moment Q (Stone, IAEA, INDC(NDS)-0833, 2021).", "The gradient at Pd is what is left of large parts that cancel. In our repeats of gradients over 0.3 × 10²¹ V/m² that passed our other checks, our DFT code's and VASP's sizes differed by over a quarter at 3 of 36 sites of Pd and 12 of 55 of Pt."], "caution": "Some of these results are doubtful; see the notes after them.", "structure": {"cell": {"a": 3.388, "c": 8.651}, "sites": [["Sc", "2a", 0, 0, 0], ["Pd", "2a", 0, 0, 0.3336], ["Zn", "2a", 0, 0, 0.6768]], "relaxed_in": "r²SCAN", "starting_structure": "a calculated one from the Alexandria database"}, "values": {"sites": {"Sc": {"Vzz_1e21_V_per_m2": 0.16, "asymmetry": 0.0, "Vzz_axis": "along c (along its bonds to Pd and Zn)", "isotope": "45Sc", "quadrupole_coupling_size_MHz": 0.853, "highest_NQR_line_MHz": 0.183}, "Pd": {"Vzz_1e21_V_per_m2": -4.43, "asymmetry": 0.0, "isotope": "105Pd", "quadrupole_coupling_size_MHz": 70.6, "highest_NQR_line_MHz": 21.2}, "Zn": {"Vzz_1e21_V_per_m2": -2.22, "asymmetry": 0.0, "isotope": "67Zn", "quadrupole_coupling_size_MHz": 6.54, "highest_NQR_line_MHz": 1.96}}}, "ground_state": {"method": "r²SCAN", "program": "our DFT code", "energy_above_hull_meV_per_atom": 28, "magnetic_order": "none"}, "notes_on_the_results": {"notes": ["At Pd and Zn, a coarser mesh of k-points may change the gradient by up to a quarter, or by 0.04 × 10²¹ V/m² where it is small.", "The remaining notes are on the crystal's structure and ground state.", "The crystal lies 28 meV per atom above another structure of this formula, one from the Materials Project in space group Cmcm."]}, "run_times": {"this_property": ["Our DFT code, r²SCAN single point with electric field gradients (3 atoms, 21,952 k-points): 24 s on 16 vCPUs (AMD EPYC).", "Our DFT code, r²SCAN single point with electric field gradients (3 atoms, 7,776 k-points): 26 s on 4 vCPUs (AMD EPYC).", "Together these used 8.1 vCPU-minutes."]}}